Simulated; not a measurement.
{"fragment": "CH3OH", "formula": "CH4O", "covered_by": "dmbd*, 2 in the cell, or 1.3 a nm²", "abbreviations": {"dmbd": "2,3-dimethylbutadiene, C6H10"}, "face": "Ru(0001)", "about": "Part of a network of reactions for the thermal atomic layer deposition of Ru on itself. The slab was cut from the crystal at rev-vdW-DF2's lattice (a = 2.711, c = 4.276 Å), and is 6.4 Å thick, with its lowest 50% of atoms held. In rev-vdW-DF2's tests of this slab with Cl, CO and an adatom, a finer k-mesh than the energies' moved an energy of adsorption by up to 0.01 eV (0.5%), a wider cell (where the site was the same) by 0.01 eV (0.6%), and more held layers by 0.07 eV (3.3%), where the percentages are of those energies' mean size.", "method": "Plane-wave PAW DFT in our DFT code. rev-vdW-DF2 made the structures and vibrations, from starts that learned potentials proposed, and r²SCAN+rVV10, optB88-vdW and RPBE are single points on those structures. optB88-vdW is close kin to rev-vdW-DF2, so their agreement shows little. RPBE has no dispersion, so it binds large fragments too weakly, to the slab and to each other. A star marks what is adsorbed. Energies are electronic, with no zero-point energy unless they say so. PET-MAD ran with D3 dispersion. The slab is Ru100, with its lowest 50 atoms held, in a cell of 1.59 nm² by 25 Å, with a dipole correction. Its k-mesh is 2×2 shifted for structures and 3×3 shifted for energies, which are extrapolated from a Gaussian smearing of 0.2 eV. Each energy had a search for lower electronic states. rev-vdW-DF2's also tested for a magnet, and the other methods have spin only where it found one. In a bond or a structure the slab's atoms are marked (s) and the layer's (l), and z is from the slab's highest atom under the layer alone. Atoms count as bonded within 1.22 times the sum of their covalent radii plus 0.1 Å, and hollows of different stacking aren't told apart. Wavenumbers are with the slab held still, so by the reduced mass the stretch of a bond to one of its atoms is too low, by up to about half where that atom is much the lighter. The layer is held still too, so the stretch of a heavy atom's bond to one of its light atoms can be several times too low. The layer's copies are spectators, and whatever the equation names is added to them. Every structure has that same count, which stay whole on the slab but are arranged anew, and its energy is taken against the layer alone, as its own search arranged it, which needn't be the lowest way. What is added can squeeze the spectators into the rest of a small cell, which can cost more than on a wide face at this coverage. Only a metal atom that is added, bare or in a complex, may bond to spectators, and not if one of its ligands is their like. Any other bond to one counts as another species, and so as another step. Whether such a layer would form, or last at a process's temperature, isn't tested here.", "the_layer_alone_in_rev-vdW-DF2": {"copies_by_their_bonds": {"C to 1 Ru (×2); C to 2 Ru; C to 3 Ru; H to 1 Ru (×2)": 1, "C to 1 Ru (×3); C to 3 Ru": 1}}, "known_errors": ["Against 9 binding energies of H, O and small molecules on Ru, Rh and Ir, derived from measurements, the mean absolute error was 0.33 eV (29% of the mean size) in rev-vdW-DF2, 0.49 (43%) in r²SCAN+rVV10, 0.33 (29%) in optB88-vdW and 0.29 (25%) in RPBE. In rev-vdW-DF2, all of them were too strong. RPBE's error is mostly that of NH₃ and two alkanes, which it binds too weakly or not at all. In rev-vdW-DF2, 7 differences between them of over 0.2 eV (0.61 on average) were 25% off, and 100% had the right sign. So rev-vdW-DF2 missed our pass mark (0.2 eV and 25%, with differences under 50% off and 85% right in sign). Trends between faces are barely tested. No measured case had a halogen, a precursor or a large ligand, or was on Mo or a compound.", "That check is of clean faces. Among spectators only two values were checked, water's binding among O on Ru and CO's barrier to burning among O on Rh (with 0.44 of a layer, against the measured 0.5), and the mean absolute error was 0.18 eV (20% of the mean size) in rev-vdW-DF2, 0.33 (37%) in r²SCAN+rVV10, 0.18 (21%) in optB88-vdW and 0.27 (30%) in RPBE. These are too few for a pass.", "A lower arrangement may exist. A fragment that is no step's reactant has seldom had such a start.", "Of 161 random states and tops on covered faces, a search twice as long from another seed found one lower by over 0.1 eV for 29 (18%), by 1.12 eV at most, and only a higher one for 25. It found one for 1 of the 2 that had none.", "In 14 random cases with no spin in the narrower cells, VASP's r²SCAN+rVV10 gave the saddles' heights over their two ends within 0.008 eV of this program's on average (1.0% of their mean size), and 0.04 eV at worst."], "search": "The learned potential PET-MAD relaxed 73 starts, and then 32 changes to the lowest. Another learned potential relaxed the lowest again. DFT relaxed 4 of the proposed structures.", "reaction": "CH3OH(g) → CH3OH*", "its_energy_eV": {"covered": {"rev-vdW-DF2": -0.63, "r²SCAN+rVV10": -0.78, "optB88-vdW": -0.68, "RPBE": 0.02, "range": "0.80 eV, 152% of their mean size (0.15 eV without RPBE)", "signs": "too near zero to tell"}, "clean": {"rev-vdW-DF2": -0.76, "r²SCAN+rVV10": -0.92, "optB88-vdW": -0.78, "RPBE": -0.12}}, "rise_from_the_clean_face_eV": {"rev-vdW-DF2": 0.12, "r²SCAN+rVV10": 0.14, "optB88-vdW": 0.1, "RPBE": 0.15, "range": "0.05 eV, 39% of their mean size (0.04 eV without RPBE)", "signs": "agree"}, "in_rev-vdW-DF2": {"bonded": "O to 1 Ru", "bonded_on_the_clean_face": "O to 1 Ru", "bonds_to_the_slab_Å": {"O5–Ru(s)": [2.29]}, "own_bonds_Å": {"C1–H2": 1.1, "C1–H3": 1.1, "C1–H4": 1.1, "C1–O5": 1.45, "O5–H6": 0.98}, "bader_charge_e": -0.01, "bader_charges_e": {"C1": 0.44, "H2": 0.01, "H3": 0.03, "H4": 0.02, "O5": -1.06, "H6": 0.55}, "work_function_eV": {"the_layer_alone": 4.05, "with_it": 3.76}, "wavenumbers_cm-1": "53 80 91 167 188 252 500 954 1033 1125 1286 1402 1423 1433 2904 2983 3027 3453", "to_the_nearest_spectators_Å": ["O5–H(l) 3.23", "H3–H(l) 3.57"], "structure_Å": "C1 0.00 0.00 3.04; H2 -0.21 -0.25 4.09; H3 -0.02 1.09 2.90; H4 0.99 -0.39 2.73; O5 -1.05 -0.53 2.20; H6 -1.03 -1.52 2.23; Ru(s) -0.95 -0.36 -0.07; H(l) -4.09 0.39 2.77; H(l) -0.62 4.43 1.78"}, "notes": ["Some of the clean face's values are from a cell of another width."], "run_times": ["a search for a fragment's layers with the learned potential PET-MAD (212 atoms): 4,407 s on 16 vCPUs (AMD EPYC).", "anneals by molecular dynamics, and relaxations with a learned potential, and not DFT (132 atoms): 113 s on one shared H100.", "relaxations with a learned potential, and not DFT, 2 runs (132 to 138 atoms): 1 to 3 s each on one shared H100.", "rev-vdW-DF2 relaxation of a slab in our DFT code, 8 runs (132 to 138 atoms): 158 to 1,337 s each on 16 vCPUs (AMD EPYC, Intel Xeon).", "a run of our DFT code that needed more memory (132 atoms): 815 s on 16 vCPUs (AMD EPYC).", "rev-vdW-DF2 single point on a slab in our DFT code, with a search for lower electronic states (132 atoms): 463 s on 32 vCPUs (AMD EPYC).", "a search for a fragment's poses with the learned potential PET-MAD (106 atoms): 218 s on 16 vCPUs (AMD EPYC).", "a search for a fragment's poses among spectators with the learned potential PET-MAD (138 atoms): 1,007 s on 16 vCPUs (Intel Xeon).", "r²SCAN+rVV10 single point on a slab in our DFT code, with a search for lower electronic states, 2 runs (132 to 138 atoms): 347 to 349 s each on 16 vCPUs (AMD EPYC).", "optB88-vdW single point on a slab in our DFT code, with a search for lower electronic states, 2 runs (132 to 138 atoms): 102 to 185 s each on 16 vCPUs (AMD EPYC, Intel Xeon).", "RPBE single point on a slab in our DFT code, with a search for lower electronic states, 2 runs (132 to 138 atoms): 103 to 336 s each on 16 vCPUs (AMD EPYC, Intel Xeon).", "rev-vdW-DF2 single point on a slab in our DFT code, with a search for lower electronic states, 2 runs (132 to 138 atoms): 83 to 1,643 s each on 16 vCPUs (AMD EPYC, Intel Xeon).", "rev-vdW-DF2 force constants of an adsorbate by finite differences in our DFT code (138 atoms): 2,733 s on 16 vCPUs (Intel Xeon)."]}